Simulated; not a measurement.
{"formula": "Y3Ga3Si", "space_group": "Imm2", "property": "plasma frequency and Fermi velocity", "method": {"name": "r²SCAN", "program": "The DFT code and BoltzTraP2 26.3.1", "known_error": "In our tests on 28 metals, its plasma frequencies missed the measured ones by 13% in the median and were mostly too high, most of all in the magnets Fe and FeSn, at 1.7 and 2.6 times the measured."}, "notes": ["BoltzTraP2 interpolated the bands from 282 irreducible k-points. The sums over the Fermi surface are at 300 K, without spin–orbit coupling. The plasma frequency is Drude's, unscreened. All electrons are taken to have one mean free path λ, which isn't calculated. Correlations that make electrons heavier are left out.", "These are the figures of the magnetic order that is given, and can change much with that order."], "caution": "The crystal's structure or ground state is in some doubt; see the notes after the results.", "structure": {"cell": {"a": 4.044, "b": 4.23, "c": 18.057}, "sites": [["Y", "2a", 0, 0, 0], ["Y", "2a", 0, 0, 0.3692], ["Y", "2b", 0, 0.5, 0.6819], ["Ga", "2a", 0, 0, 0.5396], ["Ga", "2a", 0, 0, 0.8285], ["Ga", "2b", 0, 0.5, 0.25], ["Si", "2b", 0, 0.5, 0.1181]], "relaxed_in": "r²SCAN", "starting_structure": "a calculated one from the Alexandria database"}, "values": {"plasma_frequency_eV": 3.21, "rms_fermi_velocity_1e5_m_per_s": 4.48, "resistivity_times_mean_free_path_1e-16_ohm_m2": 22.2, "lowest_plasma_frequency_eV": 2.74, "highest_plasma_frequency_eV": 3.87, "resistivity_times_mean_free_path_along_best_axis_1e-16_ohm_m2": 15.7, "resistivity_times_mean_free_path_along_worst_axis_1e-16_ohm_m2": 30.0, "spin_polarisation_of_current_percent": 32}, "ground_state": {"method": "r²SCAN", "program": "dft", "energy_above_hull_meV_per_atom": 33, "magnetic_order": "ferromagnetic", "kind_of_order_is_decided_in_this_method": false}, "notes_on_the_results": {"notes": ["The plasma frequency is 3.87 eV along a, 2.91 along b and 2.74 along c, with a root mean square of 3.21.", "The resistivity times λ is 15.7 × 10⁻¹⁶ Ω m² along a, 26.3 along b and 30.0 along c, with a harmonic mean of 22.2.", "The mean plasma frequency is 2.60 eV for the majority spin and 1.88 eV for the minority spin, which add in squares. In these sums the two spins have 0.24 and 0.20 states per eV and atom, with root-mean-square velocities of 4.91 and 3.89 × 10⁵ m/s. With one relaxation time, the current's spin polarisation is 32%, in favour of the majority spin.", "The remaining notes are on the crystal's structure and ground state.", "The magnetic order is undecided, since a rougher run with opposed spins, which are slight within the atomic spheres, ended near or below parallel spins and wasn't followed up. DFT often gives a metal weak moments that the real one lacks, so this one's may not be real."]}, "run_times": {"this_property": ["r²SCAN single point with band energies, 3 runs (7 atoms, 576 k-points, spin-polarised): from 23 s (bands at 98 k-points) to 38 s (bands at 320 k-points) on 16 vCPUs (AMD EPYC), summing to 93 s.", "BoltzTraP2, band interpolation and Boltzmann transport, 2 runs (7 atoms, 9 bands): 6 s (98 irreducible k-points) and 6 s (282 irreducible k-points) on 4 vCPUs (AMD EPYC).", "Together these used 26 vCPU-minutes."]}}